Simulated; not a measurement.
{"material": "BaSnO₃/LaSc₀.₅Lu₀.₅O₃ on LaSc₀.₅Lu₀.₅O₃(001)", "family": "junctions of perovskite oxides", "design": {"substrate": "LaSc0.5Lu0.5O3", "face": "001", "first": "BaSnO3", "second": "LaSc0.5Lu0.5O3"}, "junction": "BaSnO₃/LaSc₀.₅Lu₀.₅O₃ on LaSc₀.₅Lu₀.₅O₃(001)", "structure": "perovskite", "substrate": "LaSc₀.₅Lu₀.₅O₃", "face": "(001)", "method": {"program": "dft", "version": "0.2.0 for most permittivities and relaxations of superlattices", "settings": "PAW at 520 eV. Each layer is relaxed in r²SCAN as a strained bulk crystal. Its band edges are those of a dielectric-dependent hybrid, which is PBE0 with its share of exact exchange set once to the inverse of the layer's electronic permittivity in r²SCAN. r²SCAN adds the shifts from a finer k-mesh and from spin–orbit coupling. The potentials at the atoms of an r²SCAN superlattice line up the two layers, whose middles are held while the interfaces relax, and the barriers are the mean of its two interfaces'."}, "check_against_measurements": {"summary": "The barrier for holes was compared with five measured junctions (Schafranek et al., 2011; Treske et al., 2015; Baniecki et al., 2017; Kim et al., 2019; Hoffmann et al., 2026), which are too few for a verdict. Two of the five are photoemission values that their authors think 0.3 and 0.4 eV too small, and two more junctions were left out since laboratories disagree. Its mean error was 0.58 eV in a value, more than the measured values' mean size of 0.34 eV, and 0.43 eV in a change between two junctions, which beats predicting no change (0.73 eV) only through one of the five. Two barriers calculated as 1.1 eV were measured as 0.16 and 0.30 eV, and one calculated as −0.54 eV as 0.15 eV. HSE06, which hadn't been chosen beforehand, did better on the same five, with 0.37 eV in a value and 0.16 eV in a change. The barrier for electrons did worse than predicting no change, with a mean error of 1.2 eV on six junctions, whose values were derived from valence offsets and gaps, or from tunnelling fits that their authors call underestimates (Kim et al., 2017 and 2019; Cho et al., 2021). Alloys and the gaps are unchecked.", "properties": {"barrier for holes": {"bar": "missed, with too few cases, an error in a change of 0.43 eV, against a bar of 0.35 and 0.73 for predicting no change, and an error in a value of 0.58 eV, against a bar of 0.17", "least_change_taken_as_resolved": "0.75 eV"}}, "failed": {"barrier for electrons": "an error in a change of 0.83 eV, against a bar of 0.13 and 0.27 for predicting no change"}}, "warnings": "An alloy is one small ordered cell, the interfaces are undoped, and the atoms don't vibrate. Whether a layer could be grown, or would relax its strain, separate or take another structure, is untested. Each bulk layer keeps a centre of inversion, so a ferroelectric is calculated unpolarised. The superlattice's free planes can polarise. In five junctions with a titanate, barring their moves in the plane changed the r²SCAN line-up by up to 0.05 eV. Relaxed in the DFT code's r²SCAN, eleven alloys' lattice constants lay from 0.1% below to 0.8% above the interpolated ones, so an alloy's strains can be out by that much. Two B cations in equal amounts are in rock-salt order, whose gap may be far from a random alloy's. The layers share an AO plane at one interface and a BO₂ plane at the other, and the barriers are the mean of the two. Those planes leave no charge even where the cations' valences differ, so any electron gas is left out.", "definitions": "The barrier for electrons is the second layer's conduction edge less the first's, and that for holes is the first's valence edge less the second's. Of the four methods, the last is the result, and the only one that the check against measurements speaks of. The substrate only sets the lattice in the plane. Strain is positive under tension, against a lattice that in an alloy is interpolated linearly between calculated ones.", "barriers_from_the_first_layer_into_the_second_eV": {"r²SCAN": {"electrons": 3.405, "holes": -0.559}, "HSE06": {"electrons": 3.961, "holes": -0.516}, "dielectric-dependent hybrid": {"electrons": 3.943, "holes": -0.57}, "that hybrid with spin–orbit coupling": {"electrons": 3.945, "holes": -0.728}}, "calculated_alignment": "staggered (type II)", "layers": [{"material": "BaSnO₃", "is_an_ordered_model_of_an_alloy": false, "strains_along_the_cell_vectors_in_the_plane_percent": [-0.31, -0.31], "principal_strains_in_the_plane_percent": [-0.31, -0.31], "strain_along_the_growth_percent": 0.2, "mean_bonds_A": {"Sn–O": 2.063}, "mean_B_O_B_angles_degrees": {"in the plane": 180.0, "across the plane": 180.0}, "electronic_permittivity_r2scan": 4.33, "share_of_exact_exchange": 0.231, "orbitals_of_the_edges_r2scan": {"valence": {"O 2p": 1.0}, "conduction": {"O 2s": 0.265, "Sn 5s": 0.684, "Ba 5s": 0.007, "Ba 6s": 0.044}}, "gap_eV": {"r²SCAN": 1.618, "HSE06": 2.569, "dielectric-dependent hybrid": 3.095, "that hybrid with spin–orbit coupling": 3.098}, "structure_before_relaxing_A": {"symbols": ["O", "O", "O", "O", "O", "O", "O", "O", "O", "O", "O", "O", "Sn", "Sn", "Sn", "Sn", "Ba", "Ba", "Ba", "Ba"], "cell": [[5.824, 0.0, 0.0], [0.0, 5.824, 0.0], [0.0, 0.0, 8.277312]], "positions": [[1.3104, 1.6016, -0.206929], [4.2224, 1.3104, 0.206929], [1.6016, 4.5136, -0.206929], [4.5136, 4.2224, 0.206929], [0.291206, 0.0, 2.069328], [2.620794, 2.912, 2.069328], [1.3104, 1.6016, 4.345584], [4.2224, 1.3104, 3.931727], [1.6016, 4.5136, 4.345584], [4.5136, 4.2224, 3.931727], [-0.291206, 0.0, 6.207984], [3.203206, 2.912, 6.207984], [0.0, 0.0, 0.0], [2.912, 2.912, 0.0], [0.0, 0.0, 4.138656], [2.912, 2.912, 4.138656], [2.912, 0.0, 2.069328], [0.0, 2.912, 2.069328], [2.912, 0.0, 6.207984], [0.0, 2.912, 6.207984]]}, "structure_after_relaxing_A": {"symbols": ["O", "O", "O", "O", "O", "O", "O", "O", "O", "O", "O", "O", "Sn", "Sn", "Sn", "Sn", "Ba", "Ba", "Ba", "Ba"], "cell": [[5.824, 0.0, 0.0], [0.0, 5.824, 0.0], [0.0, 0.0, 8.278654]], "positions": [[1.4558, 1.456199, 8.278605], [4.3678, 1.455801, 4.9e-05], [1.4562, 4.368199, 8.278605], [4.3682, 4.367801, 4.9e-05], [0.000261, 0.000142, 2.069663], [2.911739, 2.912142, 2.069663], [1.4558, 1.456199, 4.139376], [4.3678, 1.455801, 4.139278], [1.4562, 4.368199, 4.139376], [4.3682, 4.367801, 4.139278], [5.823739, -0.000142, 6.20899], [2.912261, 2.911858, 6.20899], [-0.0, -0.0, 0.0], [2.912, 2.912, 0.0], [0.0, -0.0, 4.139327], [2.912, 2.912, 4.139327], [2.912164, 0.000111, 2.069663], [-0.000164, 2.912111, 2.069663], [2.911836, -0.000111, 6.20899], [0.000164, 2.911889, 6.20899]]}}, {"material": "LaSc₀.₅Lu₀.₅O₃", "is_an_ordered_model_of_an_alloy": true, "strains_along_the_cell_vectors_in_the_plane_percent": [0.0, 0.0], "principal_strains_in_the_plane_percent": [0.0, 0.0], "strain_along_the_growth_percent": -0.0, "mean_bonds_A": {"Sc–O": 2.116, "Lu–O": 2.2}, "warning": "The spin–orbit shift of a valence edge with Lu 4f in it is r²SCAN's, and is too large. In LaLuO₃ the DFT code gives 0.21 eV in r²SCAN, and 0.04 eV in the hybrid itself.", "mean_B_O_B_angles_degrees": {"in the plane": 146.0, "across the plane": 143.4}, "electronic_permittivity_r2scan": 4.5, "share_of_exact_exchange": 0.222, "orbitals_of_the_edges_r2scan": {"valence": {"O 2p": 0.768, "Lu 4f": 0.19, "La 5p": 0.007, "La 5d": 0.023, "La 4f": 0.007}, "conduction": {"O 2p": 0.021, "Sc 3d": 0.348, "Lu 5d": 0.16, "La 5d": 0.108, "La 4f": 0.362}}, "gap_eV": {"r²SCAN": 4.464, "HSE06": 6.014, "dielectric-dependent hybrid": 6.468, "that hybrid with spin–orbit coupling": 6.315}, "structure_before_relaxing_A": {"symbols": ["O", "O", "O", "O", "O", "O", "O", "O", "O", "O", "O", "O", "Sc", "Lu", "Lu", "Sc", "La", "La", "La", "La"], "cell": [[5.824, 0.0, 0.0], [0.0, 5.824, 0.0], [0.0, 0.0, 8.236]], "positions": [[1.3104, 1.6016, -0.205909], [4.2224, 1.3104, 0.205909], [1.6016, 4.5136, -0.205909], [4.5136, 4.2224, 0.205909], [0.291187, 0.0, 2.059], [2.620813, 2.912, 2.059], [1.3104, 1.6016, 4.323909], [4.2224, 1.3104, 3.912091], [1.6016, 4.5136, 4.323909], [4.5136, 4.2224, 3.912091], [-0.291187, 0.0, 6.177], [3.203187, 2.912, 6.177], [0.0, 0.0, 0.0], [2.912, 2.912, 0.0], [0.0, 0.0, 4.118], [2.912, 2.912, 4.118], [2.912, 0.0, 2.059], [0.0, 2.912, 2.059], [2.912, 0.0, 6.177], [0.0, 2.912, 6.177]]}, "structure_after_relaxing_A": {"symbols": ["O", "O", "O", "O", "O", "O", "O", "O", "O", "O", "O", "O", "Sc", "Lu", "Lu", "Sc", "La", "La", "La", "La"], "cell": [[5.824, 0.0, 0.0], [0.0, 5.824, 0.0], [0.034678, 0.0, 8.235661]], "positions": [[1.169567, 1.719596, 7.754075], [4.124486, 1.142968, 0.481512], [1.734192, 4.681032, 7.754149], [4.689111, 4.104404, 0.481586], [0.647628, 0.231337, 2.014045], [2.281711, 3.143337, 2.103786], [1.229825, 1.769032, 4.599342], [4.064228, 1.192404, 3.636244], [1.79445, 4.631596, 4.599417], [4.628853, 4.054968, 3.636319], [5.21105, -0.231337, 6.221616], [3.576967, 2.680663, 6.131875], [-0.0, -0.0, 0.0], [2.912, 2.912, 0.0], [0.017339, -0.0, 4.117831], [2.929339, 2.912, 4.117831], [2.986774, -0.250823, 2.065491], [-0.057435, 2.661177, 2.05234], [2.871904, 0.250823, 6.17017], [0.092113, 3.162823, 6.183322]]}}], "superlattice": {"thicknesses_A": {"BaSnO₃": 22.8, "LaSc₀.₅Lu₀.₅O₃": 26.8}, "atoms_held": [1, 3, 6, 8, 11, 14, 17, 20, 23, 26, 29, 31, 34, 36, 39, 42, 45, 48, 51, 53, 56, 59, 63, 66, 70, 73, 76, 79, 82, 85, 89, 92, 95, 98, 102, 105, 108, 111, 115, 118], "structure_before_relaxing_A": {"symbols": ["O", "O", "O", "O", "O", "O", "O", "O", "O", "O", "O", "O", "O", "O", "O", "O", "O", "O", "O", "O", "O", "O", "O", "O", "O", "O", "O", "O", "O", "O", "O", "O", "O", "Sn", "Sn", "Sn", "Sn", "Sn", "Sn", "Sn", "Sn", "Sn", "Sn", "Sn", "Ba", "Ba", "Ba", "Ba", "Ba", "Ba", "Ba", "Ba", "Ba", "Ba", "Ba", "O", "O", "O", "O", "O", "O", "O", "O", "O", "O", "O", "O", "O", "O", "O", "O", "O", "O", "O", "O", "O", "O", "O", "O", "O", "O", "O", "O", "O", "O", "O", "O", "O", "O", "O", "O", "O", "O", "O", "Sc", "Sc", "Sc", "Lu", "Lu", "Lu", "Lu", "Lu", "Lu", "Lu", "Sc", "Sc", "Sc", "La", "La", "La", "La", "La", "La", "La", "La", "La", "La", "La", "La", "La"], "cell": [[5.824, 0.0, 0.0], [0.0, 5.824, 0.0], [0.112704, 0.0, 49.532197]], "positions": [[1.568503, 1.456199, 49.532148], [1.4558, 1.456199, 8.278605], [1.4558, 1.456199, 16.557259], [4.3678, 1.455801, 8.278703], [4.3678, 1.455801, 16.557357], [1.568903, 4.368199, 49.532148], [1.4562, 4.368199, 8.278605], [1.4562, 4.368199, 16.557259], [4.3682, 4.367801, 8.278703], [4.3682, 4.367801, 16.557357], [5.824261, 0.000142, 2.069663], [5.824261, 0.000142, 10.348317], [5.824261, 0.000142, 18.626971], [2.911739, 2.912142, 2.069663], [2.911739, 2.912142, 10.348317], [2.911739, 2.912142, 18.626971], [1.4558, 1.456199, 4.139376], [1.4558, 1.456199, 12.41803], [1.4558, 1.456199, 20.696684], [4.3678, 1.455801, 4.139278], [4.3678, 1.455801, 12.417932], [4.3678, 1.455801, 20.696586], [1.4562, 4.368199, 4.139376], [1.4562, 4.368199, 12.41803], [1.4562, 4.368199, 20.696684], [4.3682, 4.367801, 4.139278], [4.3682, 4.367801, 12.417932], [4.3682, 4.367801, 20.696586], [5.823739, 5.823858, 6.20899], [5.823739, 5.823858, 14.487644], [2.912261, 2.911858, 6.20899], [2.912261, 2.911858, 14.487644], [2.912261, 2.911858, 22.766298], [0.0, 0.0, 0.0], [5.824, 0.0, 8.278654], [5.824, 0.0, 16.557308], [2.912, 2.912, 8.278654], [2.912, 2.912, 16.557308], [5.824, 0.0, 4.139327], [5.824, 0.0, 12.417981], [5.824, 0.0, 20.696635], [2.912, 2.912, 4.139327], [2.912, 2.912, 12.417981], [2.912, 2.912, 20.696635], [2.912164, 0.000111, 2.069663], [2.912164, 0.000111, 10.348317], [2.912164, 0.000111, 18.626971], [5.823836, 2.912111, 2.069663], [5.823836, 2.912111, 10.348317], [5.823836, 2.912111, 18.626971], [2.911836, 5.823889, 6.20899], [2.911836, 5.823889, 14.487644], [5.824164, 2.911889, 6.20899], [5.824164, 2.911889, 14.487644], [5.824164, 2.911889, 22.766298], [1.143558, 1.719596, 24.343628], [1.178236, 1.719596, 32.579289], [1.212914, 1.719596, 40.81495], [4.133156, 1.142968, 25.306726], [4.167834, 1.142968, 33.542387], [4.202512, 1.142968, 41.778048], [4.124486, 1.142968, 0.481512], [1.708183, 4.681032, 24.343702], [1.742862, 4.681032, 32.579363], [1.77754, 4.681032, 40.815024], [4.69778, 4.104404, 25.3068], [4.732458, 4.104404, 33.542461], [4.767136, 4.104404, 41.778122], [4.689111, 4.104404, 0.481586], [0.656298, 0.231337, 26.839259], [0.690976, 0.231337, 35.07492], [0.725654, 0.231337, 43.310581], [2.29038, 3.143337, 26.929], [2.325058, 3.143337, 35.164661], [2.359736, 3.143337, 43.400322], [1.238494, 1.769032, 29.424556], [1.273172, 1.769032, 37.660217], [1.30785, 1.769032, 45.895878], [4.072898, 1.192404, 28.461458], [4.107576, 1.192404, 36.697119], [4.142254, 1.192404, 44.93278], [1.80312, 4.631596, 29.424631], [1.837798, 4.631596, 37.660292], [1.872476, 4.631596, 45.895953], [4.637522, 4.054968, 28.461533], [4.6722, 4.054968, 36.697194], [4.706878, 4.054968, 44.932855], [5.185042, 5.592663, 22.811169], [5.21972, 5.592663, 31.04683], [5.254398, 5.592663, 39.282491], [5.289076, 5.592663, 47.518152], [3.585636, 2.680663, 30.957089], [3.620314, 2.680663, 39.19275], [3.654992, 2.680663, 47.428411], [5.83267, 0.0, 24.825214], [5.867348, 0.0, 33.060875], [5.902026, 0.0, 41.296536], [2.92067, 2.912, 24.825214], [2.955348, 2.912, 33.060875], [2.990026, 2.912, 41.296536], [2.912, 2.912, -0.0], [5.850008, 0.0, 28.943045], [5.884686, 0.0, 37.178706], [5.919364, 0.0, 45.414367], [2.938008, 2.912, 28.943045], [2.972686, 2.912, 37.178706], [3.007364, 2.912, 45.414367], [2.995443, 5.573177, 26.890705], [3.030122, 5.573177, 35.126366], [3.064799, 5.573177, 43.362027], [5.775235, 2.661177, 26.877554], [5.809913, 2.661177, 35.113215], [5.844591, 2.661177, 43.348876], [2.845895, 0.250823, 22.759723], [2.880573, 0.250823, 30.995384], [2.915251, 0.250823, 39.231045], [2.949929, 0.250823, 47.466706], [0.100783, 3.162823, 31.008536], [0.13546, 3.162823, 39.244197], [0.170139, 3.162823, 47.479858]]}, "structure_after_relaxing_A": {"symbols": ["O", "O", "O", "O", "O", "O", "O", "O", "O", "O", "O", "O", "O", "O", "O", "O", "O", "O", "O", "O", "O", "O", "O", "O", "O", "O", "O", "O", "O", "O", "O", "O", "O", "Sn", "Sn", "Sn", "Sn", "Sn", "Sn", "Sn", "Sn", "Sn", "Sn", "Sn", "Ba", "Ba", "Ba", "Ba", "Ba", "Ba", "Ba", "Ba", "Ba", "Ba", "Ba", "O", "O", "O", "O", "O", "O", "O", "O", "O", "O", "O", "O", "O", "O", "O", "O", "O", "O", "O", "O", "O", "O", "O", "O", "O", "O", "O", "O", "O", "O", "O", "O", "O", "O", "O", "O", "O", "O", "O", "Sc", "Sc", "Sc", "Lu", "Lu", "Lu", "Lu", "Lu", "Lu", "Lu", "Sc", "Sc", "Sc", "La", "La", "La", "La", "La", "La", "La", "La", "La", "La", "La", "La", "La"], "cell": [[5.824, 0.0, 0.0], [0.0, 5.824, 0.0], [0.112704, 0.0, 49.532197]], "positions": [[1.267277, 1.645087, 49.09433], [1.4558, 1.456199, 8.278605], [1.445113, 1.465811, 16.530472], [4.3678, 1.455801, 8.278703], [4.363516, 1.457128, 16.614366], [1.721398, 4.664115, 49.089868], [1.4562, 4.368199, 8.278605], [1.458194, 4.374001, 16.499889], [4.3682, 4.367801, 8.278703], [4.37102, 4.36255, 16.59589], [5.999965, 0.025243, 2.053313], [5.824261, 0.000142, 10.348317], [5.94513, -0.040982, 18.632336], [2.759354, 2.921451, 2.133081], [2.911739, 2.912142, 10.348317], [2.772318, 2.94408, 18.62876], [1.482404, 1.410803, 4.237683], [1.4558, 1.456199, 12.41803], [1.522684, 1.38465, 20.854055], [4.389653, 1.45935, 4.096766], [4.3678, 1.455801, 12.417932], [4.400997, 1.488251, 20.487148], [1.418181, 4.334137, 4.233694], [1.4562, 4.368199, 12.41803], [1.491248, 4.408883, 20.915106], [4.356116, 4.381545, 4.092987], [4.3682, 4.367801, 12.417932], [4.307825, 4.430007, 20.611688], [5.777597, 5.820539, 6.222222], [5.823739, 5.823858, 14.487644], [2.956261, 2.910989, 6.216694], [2.912261, 2.911858, 14.487644], [3.144165, 2.691008, 22.68617], [-0.060141, 0.015048, -0.048592], [5.824, 0.0, 8.278654], [5.831765, -0.001093, 16.559311], [2.912, 2.912, 8.278654], [2.898343, 2.916462, 16.554525], [5.837333, -0.009254, 4.148678], [5.824, 0.0, 12.417981], [5.806823, 0.010444, 20.708099], [2.896396, 2.903165, 4.157423], [2.912, 2.912, 12.417981], [2.929598, 2.921366, 20.686124], [2.919248, -0.023358, 2.139263], [2.912164, 0.000111, 10.348317], [2.911223, 0.006957, 18.623192], [5.809887, 2.87746, 2.133597], [5.823836, 2.912111, 10.348317], [5.813062, 2.919043, 18.606858], [2.915371, 5.818268, 6.221278], [2.911836, 5.823889, 14.487644], [5.819816, 2.90633, 6.220639], [5.824164, 2.911889, 14.487644], [5.844065, 2.972117, 22.774337], [1.143679, 1.734388, 24.659414], [1.178236, 1.719596, 32.579289], [1.215522, 1.722908, 40.807342], [4.131718, 1.10576, 25.139684], [4.167834, 1.142968, 33.542387], [4.20989, 1.157351, 41.773711], [4.095567, 1.13256, 0.114768], [1.880022, 4.79992, 24.397152], [1.742862, 4.681032, 32.579363], [1.773776, 4.682988, 40.808271], [4.737807, 4.096664, 25.25019], [4.732458, 4.104404, 33.542461], [4.758621, 4.119665, 41.779543], [4.703381, 4.111299, 0.108603], [0.635705, 0.154433, 26.861063], [0.690976, 0.231337, 35.07492], [0.736777, 0.245423, 43.280049], [2.322938, 3.181677, 26.940883], [2.325058, 3.143337, 35.164661], [2.353552, 3.153987, 43.378387], [1.251074, 1.7641, 29.408007], [1.273172, 1.769032, 37.660217], [1.287507, 1.791511, 45.865158], [4.087665, 1.204732, 28.414034], [4.107576, 1.192404, 36.697119], [4.132507, 1.187548, 44.929918], [1.794706, 4.618045, 29.454808], [1.837798, 4.631596, 37.660292], [1.897397, 4.66417, 45.850243], [4.64447, 4.055414, 28.461696], [4.6722, 4.054968, 36.697194], [4.727726, 4.043581, 44.947037], [5.433961, 5.849868, 22.72715], [5.213082, 5.593605, 31.05293], [5.254398, 5.592663, 39.282491], [5.366341, 5.662546, 47.448553], [3.596194, 2.673022, 30.957545], [3.620314, 2.680663, 39.19275], [3.575919, 2.71374, 47.374959], [5.917511, -0.016726, 24.85131], [5.867348, 0.0, 33.060875], [5.902597, 0.006691, 41.280489], [2.909075, 2.901119, 24.860928], [2.955348, 2.912, 33.060875], [2.989085, 2.917884, 41.284126], [2.930171, 2.951462, -0.02212], [5.847259, -0.005348, 28.948444], [5.884686, 0.0, 37.178706], [5.94164, 0.004118, 45.3599], [2.960102, 2.923195, 28.945906], [2.972686, 2.912, 37.178706], [2.981771, 2.925847, 45.382757], [3.011788, 5.588507, 26.83826], [3.030122, 5.573177, 35.126366], [3.068997, 5.579714, 43.346089], [5.818491, 2.653687, 26.861581], [5.809913, 2.661177, 35.113215], [5.840406, 2.666608, 43.332472], [2.970033, 0.151201, 22.763425], [2.876176, 0.249919, 30.994425], [2.915251, 0.250823, 39.231045], [2.966099, 0.276313, 47.442308], [0.11294, 3.164204, 30.997188], [0.13546, 3.162823, 39.244197], [0.097518, 3.144328, 47.452841]]}}, "run_times": ["r²SCAN relaxation of a strained layer in the DFT code, 4 runs (20 atoms): 38 to 67 s each on 16 vCPUs (AMD EPYC, Intel Xeon).", "r²SCAN bands and permittivity of a strained layer in the DFT code, 2 runs (20 atoms): 99 to 131 s each on 16 vCPUs (AMD EPYC, Intel Xeon).", "r²SCAN, HSE06, dielectric-dependent hybrid and spin–orbit levels of a strained layer in the DFT code, 2 runs (20 atoms): 173 to 325 s each on 16 vCPUs (Intel Xeon).", "r²SCAN relaxation of the superlattice (120 atoms): 482 s on 16 vCPUs (Intel Xeon)."]}